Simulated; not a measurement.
{"formula": "TaPt3", "space_group": "P2_1/m", "property": "relaxed structure and ground state", "method": {"name": "LAK", "program": "VASP 6.6.1", "in_general": "The crystal is relaxed with density functional theory in VASP, a plane-wave PAW code, using LAK, a meta-GGA functional, with spin. DFT starts from a learned potential's guess (PET-MAD or PET-OMat) where that lies near the starting structure, and from the starting structure too where the guess goes far. A few collinear magnetic orders are tried wherever a moment survives, and the relaxation keeps the starting symmetry unless such an order lowers it. All this is at 0 K, for perfectly ordered crystals, without zero-point energy, spin–orbit coupling, a Hubbard U or long-range dispersion forces. VASP gives the energies, forces and stresses, and our own optimiser moves the atoms and the cell, with the stress corrected for the finite cutoff."}, "values": {"volume_Å3_per_atom": 16.12, "density_g_per_cm3": 19.73, "formation_energy_eV_per_atom": -0.731, "band_gap_eV": 0.0, "magnetic_order": "none"}, "structure": {"cell": {"a": 4.948, "b": 5.625, "c": 9.425, "beta": 100.52}, "sites": [["Ta", "2e", 0.122, 0.25, 0.3781], ["Ta", "2e", 0.2864, 0.25, 0.8722], ["Pt", "2e", 0.7088, 0.25, 0.1289], ["Pt", "2e", 0.8963, 0.25, 0.6249], ["Pt", "4f", 0.2098, 0.0014, 0.1222], ["Pt", "4f", 0.3793, -0.0015, 0.6255]], "relaxed_in": "LAK", "starting_structure": "a measured one from the Crystallography Open Database", "before_relaxation": {"space_group": "P2_1/m", "cell": {"a": 4.869, "b": 5.537, "c": 9.267, "beta": 100.59}, "sites": [["Ta", "2e", 0.125, 0.25, 0.375], ["Ta", "2e", 0.2917, 0.25, 0.875], ["Pt", "2e", 0.7083, 0.25, 0.125], ["Pt", "2e", 0.875, 0.25, 0.625], ["Pt", "4f", 0.2083, 0, 0.125], ["Pt", "4f", 0.375, 0, 0.625]]}}, "measured": ["Measured at an unlisted temperature: a = 4.869 Å, b = 5.537 Å, c = 9.267 Å and β = 100.59° (Transactions of the Metallurgical Society of AIME 233, 855, 1965; COD 1523695). The relaxed volume is 5.0% larger. In the measured cell, the relaxed fractional coordinates put every atom within 0.11 Å of its measured place."], "notes_on_the_results": {"notes": ["Relaxed TaPt₃: space group P2_1/m, 16 atoms in the primitive cell, 16.12 Å³ per atom, 19.73 g/cm³", "Neighbours: Ta1 has 12 Pt at 2.76 to 2.89 Å [anticuboctahedron]. Ta2 has 12 Pt at 2.74 to 2.89 Å [cuboctahedron]. Pt1 has 8 Pt at 2.81 to 2.86 Å and 4 Ta (2 at 2.81, 1 at 2.82 and 1 at 2.89 Å) [cuboctahedron]. Pt2 has 4 Ta (1 at 2.74, 1 at 2.76 and 2 at 2.81 Å) and 8 Pt at 2.78 to 2.92 Å [anticuboctahedron]. Pt3 has 8 Pt at 2.80 to 2.90 Å and 4 Ta at 2.82 to 2.89 Å [cuboctahedron]. Pt4 has 8 Pt at 2.78 to 2.92 Å and 4 Ta (1 at 2.82, 1 at 2.83 and 2 at 2.84 Å) [anticuboctahedron]. The shortest Ta–Ta distance is 3.96 Å.", "Formation energy: −0.731 eV per atom, from bcc Ta (space group Im-3m) and fcc Pt (space group Fm-3m, ferromagnetic in LAK, unlike the real metal).", "Magnetism: no moments. No lower state came from starting with parallel spins.", "Band gap (LAK): none, so it is a metal. Its electrons could fill whole bands, but these overlap the next by at least 0.93 eV. The density of states at the Fermi level, averaged over about 0.1 eV, is 0.30 per eV per atom."]}, "run_times": {"this_calculation": ["The learned potential PET-MAD, first guess at the structure, which DFT may not use (16 atoms): 11 s on 4 vCPUs (AMD EPYC).", "VASP, LAK single point (16 atoms, 24 k-points, spin-polarised, light settings): 11 min on 4 vCPUs (AMD EPYC).", "VASP, LAK single point, 3 runs (16 atoms): from 2.7 min (108 k-points, light settings) to 15 min (108 k-points, spin-polarised, light settings) on 16 vCPUs, summing to 26 min.", "The learned potential PET-OMat, finite-difference Hessian to precondition DFT's relaxation (16 atoms): 9 s on 4 vCPUs (Intel Xeon).", "VASP, LAK relaxation (16 atoms, 90 k-points, 4 steps): 12 min on 16 vCPUs (Intel Xeon).", "VASP, LAK single point with band energies (16 atoms, 192 k-points, bands at 168 k-points): 24 min on 32 vCPUs (AMD EPYC).", "Together these used 24 vCPU-hours."]}}